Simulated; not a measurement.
{"formula": "Tm2ZnS4", "space_group": "Pnma", "property": "relaxed structure and ground state", "method": {"name": "r²SCAN+rVV10", "program": "our DFT code", "in_general": "The crystal is relaxed with density functional theory in our DFT code, a plane-wave PAW code, using r²SCAN+rVV10, with spin. That is r²SCAN, a meta-GGA functional, with the nonlocal rVV10 term for dispersion forces. DFT starts from a learned potential's guess (PET-MAD or PET-OMat) where that lies near the starting structure, and from the starting structure too where the guess goes far. A few collinear magnetic orders are tried wherever a moment survives, and the relaxation keeps the starting symmetry unless such an order lowers it. All this is at 0 K, for perfectly ordered crystals, without zero-point energy, spin–orbit coupling or a Hubbard U.", "caveats": ["Tm's empty 4f level may really lie below the conduction band, and narrow the gap.", "Holding 4f in the core leaves false steps in formation energy. Beyond La's own error against measurement, our sesquioxides in plain r²SCAN are bound too weakly by 0.4 eV for each Pr, 0.25 for Nd and 0.1 for Sm, and too strongly by up to 0.1 for Tb to Er and 0.2 for Tm.", "The steps are smaller in alloys. The energy above competing phases mostly cancels these steps. A frozen 4f shell overstates the lanthanides' contraction. In our r²SCAN tests against measured cells, insulators' volumes were typically 2% too large with Pr or Nd and 1 to 2% too small with Dy to Tm, against 0.5% too large with Y, La or Lu.", "Our PAW files hold the 4f electrons of Tm in the core, as those of a trivalent ion, so its 4f moments and levels are left out unless a method treats that shell by name."]}, "notes": ["Tm is calculated as trivalent, with its 4f electrons held in the core, so their moment and levels are left out. Its PAW file is pslibrary's, regenerated by Quantum ESPRESSO 7.5's atomic code with an added f projector that was set by agreement with VASP.", "Holding 4f in the core leaves false steps in formation energy. Beyond La's own error against measurement, our sesquioxides in plain r²SCAN are bound too weakly by 0.4 eV for each Pr, 0.25 for Nd and 0.1 for Sm, and too strongly by up to 0.1 for Tb to Er and 0.2 for Tm. Gd's and Lu's, with 4f in the valence, are 0.15 and 0.2 too weak on that scale. The steps are smaller in alloys. The energy above competing phases mostly cancels these steps. A frozen 4f shell overstates the lanthanides' contraction. In our r²SCAN tests against measured cells, insulators' volumes were typically 2% too large with Pr or Nd and 1 to 2% too small with Dy to Tm, against 0.5% too large with Y, La or Lu. Tm's empty 4f level may really lie below the conduction band, and narrow the gap."], "structure": {"cell": {"a": 13.243, "b": 7.714, "c": 6.236}, "sites": [["Tm", "4a", 0, 0, 0], ["Tm", "4c", 0.2346, 0.25, 0.4955], ["Zn", "4c", 0.4082, 0.25, 0.9111], ["S", "4c", 0.0711, 0.25, 0.7443], ["S", "4c", 0.4101, 0.25, 0.275], ["S", "8d", 0.1686, 0.5114, 0.2428]], "relaxed_in": "r²SCAN+rVV10", "starting_structure": "a measured one from the Crystallography Open Database", "before_relaxation": {"space_group": "Pnma", "cell": {"a": 13.308, "b": 7.769, "c": 6.285}, "sites": [["Tm", "4a", 0, 0, 0], ["Tm", "4c", 0.2335, 0.25, 0.4944], ["Zn", "4c", 0.4074, 0.25, 0.9141], ["S", "4c", 0.0703, 0.25, 0.745], ["S", "4c", 0.41, 0.25, 0.279], ["S", "8d", 0.1682, 0.5129, 0.2421]]}}, "values": {"volume_Å3_per_atom": 22.75, "density_g_per_cm3": 5.54, "band_gap_eV": 2.72, "least_direct_gap_eV": 2.72, "magnetic_order_without_4f_moments": "none"}, "measured": ["Measured at an unlisted temperature: a = 13.308 Å, b = 7.769 Å and c = 6.285 Å (Lemoine et al., Acta Crystallographica C, 1990; COD 9007748). The relaxed volume is 2.0% smaller. In the measured cell, the relaxed fractional coordinates put every atom within 0.03 Å of its measured place."], "notes_on_the_results": {"notes": ["Relaxed Tm₂ZnS₄: space group Pnma, 28 atoms in the primitive cell, 22.75 Å³ per atom, 5.54 g/cm³", "Neighbours: Tm1 has 6 S (4 at 2.67 and 2 at 2.70 Å) [TmS₆ octahedron, angles 84 to 96°]. Tm2 has 6 S (1 at 2.66, 3 at 2.70 and 2 at 2.72 Å) [TmS₆ octahedron, angles 83 to 96°]. Zn has 4 S (1 at 2.27, 2 at 2.35 and 1 at 2.37 Å) [ZnS₄ tetrahedron, angles 102 to 117°]. S1 has 1 Zn at 2.37 Å and 3 Tm (1 at 2.66 and 2 at 2.67 Å). S2 has 1 Zn at 2.27 Å and 3 Tm (2 at 2.67 and 1 at 2.70 Å). S3 has 1 Zn at 2.35 Å and 3 Tm (2 at 2.70 and 1 at 2.72 Å). The shortest Tm–Zn distance is 3.43 Å and Tm–Tm 3.86 Å.", "Formation energy: −1.994 eV per atom, from hcp Tm (space group P6_3/mmc; taken without spin, though weak 5d moments would lower it by about 25 meV per atom), hcp Zn (space group P6_3/mmc) and orthorhombic S₈ (space group Fddd).", "Magnetism: no moments survive from a start with parallel spins. Tm's 4f moment is left out, since its 4f electrons are held in the core.", "Band gap (r²SCAN+rVV10): 2.72 eV, direct, at Γ."]}, "run_times": {"this_calculation": ["The learned potential PET-OMat, first guess at the structure, which DFT may not use (28 atoms): 7 s on 4 vCPUs (Intel Xeon).", "Our DFT code, r²SCAN+rVV10 single point, 2 runs (28 atoms): 10 s (18 k-points, spin-polarised) and 15 s (72 k-points) on 16 vCPUs.", "Our DFT code, r²SCAN+rVV10 relaxation (28 atoms, 18 k-points, 4 steps): 24 s on 16 vCPUs (AMD EPYC).", "Our DFT code, r²SCAN+rVV10 single point with band energies, 2 runs (28 atoms, 18 k-points): 9 s (bands at 4 k-points) and 23 s (bands at 36 k-points) on 16 vCPUs (AMD EPYC).", "Together these used 22 vCPU-minutes."]}}